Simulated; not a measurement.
{"formula": "Sr2Ga3", "space_group": "Fdd2", "property": "optical response and colour of a metal", "method": {"name": "r²SCAN", "program": "dft", "known_error": "In our tests on 21 metals, its reflectance near 633 nm missed the measured one by 4 percentage points in the median, but by 19 to 28 in copper, TiN and AuAl₂, and in an earlier test by 38 in VN."}, "notes": ["The spectrum is that of independent particles, without local fields or spin–orbit coupling. The free electrons' damping isn't calculated, but taken as 0.1 eV. The transitions between bands are smeared by 0.1 eV, and their lifetimes, which would smooth peaks and dips, are left out.", "A reflectance is a flat surface's at normal incidence, and the colour is that of its mirror reflection in daylight. They and ε are means over polarisations. The film is free-standing and has that mean ε, and the sunlight is AM1.5G. The sphere is far smaller than the wavelength, and a value for a range is a mean over photon energy.", "The lowest plasmon is taken as the first energy at which ε₁ rises through zero with an ε₂ under 2, or under 5 if that zero is sharp. The strongest peak of energy loss can lie far higher. Over 8 eV ε₁ often grazes zero, so the plasmon can be many eV wide, and another zero could have counted. Its energy hasn't been tested against measurement."], "structure": {"cell": {"a": 10.48, "b": 15.791, "c": 6.333}, "sites": [["Sr", "16b", 0.081, 0.1984, 0], ["Ga", "8a", 0, 0, 0.2338], ["Ga", "16b", 0.0785, 0.1247, 0.5091]], "relaxed_in": "r²SCAN", "starting_structure": "a calculated one from the Alexandria database"}, "values": {"unscreened_plasma_energy_of_free_electrons_eV": 2.82, "least_unscreened_plasma_energy_over_polarisations_eV": 2.33, "polarisation_of_plasmon_and_onset": "along a", "lowest_plasmon_eV": 11.6, "interband_onset_eV": null, "reflectance_percent": {"450 nm": 54, "550 nm": 61, "633 nm": 60, "650 nm": 60}, "permittivity_at_633_nm": {"ε1": -5.6, "ε2": 19}, "interband_ε2": {"0.5 eV": 53, "0.75 eV": 34, "1 eV": 35, "1.25 eV": 32, "1.5 eV": 29, "2 eV": 19, "3 eV": 10, "5 eV": 4.8}, "plasmonic_quality_−ε1/ε2_at_633_nm": 0.29, "colour_CIELAB": {"L*": 82, "a*": -2, "b*": 6, "C*": 6}, "sunlight_absorbed_by_an_opaque_piece_percent": 41, "daylight_through_a_10_nm_film_percent": 25, "width_of_hyperbolic_range_eV": 0.0, "absorption_of_a_small_sphere_in_water_um2_per_um3": {"400 to 700 nm": 18, "700 to 1350 nm": 5.0}, "mean_interband_ε2_from_800_to_2500_nm": 35}, "ground_state": {"method": "r²SCAN", "program": "dft", "energy_above_hull_meV_per_atom": 98, "magnetic_order": "none"}, "notes_on_the_results": {"notes": ["The free electrons' plasma energy is 2.82 eV (3.6 along a, 2.3 along b and 2.4 along c). The plasmon is given for light polarised along a, where the crystal conducts best. With the transitions between bands, the lowest plasmon lies at 11.60 eV, where that polarisation's ε₁ rises through zero and ε₂, with the free electrons' part, is 0.27.", "For light polarised along a, the ε₂ of the transitions between bands is already over 1 at 0.3 eV, the lowest energy that is looked at, so no onset is given. A clear window, in which it stays under 1 just above the plasmon, is looked for only where the plasmon lies under 5 eV.", "At 633 nm, by axis, ε is −12 + 20i along a, −14 + 22i along b and 8.8 + 16i along c. Depending on the polarisation, it reflects 67% along a, 69% along b and 45% along c, a contrast of 24 points.", "The absorption of a small sphere of it in water has no strong, clear peak between 0.5 and 5 eV, but rises to 111 μm² per μm³ by 5 eV. The sphere's plasmon needs ε₁ near −3.5 and a small ε₂.", "From 0.37 eV to 2.28 eV, ε₁ is negative for one polarisation and positive for another. But to count as hyperbolic it has to be larger in size than ε₂ in both, and no such range is 0.05 eV wide. Within that stretch it comes nearest at 1.90 eV, where ε is −12 + 22i along a, −14 + 25i along b and 8.4 + 15i along c.", "The remaining notes are on the crystal's structure and ground state.", "Another structure of this formula, one from Alexandria in space group Cmcm, lies 89 meV per atom below the crystal."]}, "run_times": {"this_property": ["r²SCAN single point with independent-particle optics (10 atoms, 245 k-points, 153 bands, k·p interpolation between the k-points): 3.6 min on 4 vCPUs (Intel Xeon)."]}}